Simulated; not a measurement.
{"property": "adsorption energy", "adsorbate": "H2", "adsorbate_name": "hydrogen", "adsorbate_formula": "H2", "surface": "bare Ru(0001)", "series": ["Adsorption of light diatomic gases on bare Ru(0001), changing the molecule", "Adsorption of H2 on the close-packed faces of bare metals, changing the metal", "Adsorption of H2 on the metals, nitrides and oxides that meet in selective deposition, changing the surface", "Adsorption of H2 on Ru(0001), changing how the surface is ended"], "definition": "The energy of the slab with one adsorbate, less those of the relaxed clean slab and the free adsorbate, so that a negative one means binding. It has no zero-point, thermal or spin–orbit term.", "method": "Plane-wave PAW DFT, with a dipole correction and Gaussian smearing of 0.2 eV, extrapolated to none. r²SCAN+rVV10 relaxed the slabs at a cutoff of 570 eV with a shifted 2×2 mesh, and their energies are single points with a shifted 3×3 mesh. rev-vdW-DF2, vdW-DF2 and RPBE each relaxed the lowest structure and its references again, with no search of its own (so a looser form may be lower in it) and with the slab scaled to its own lattice, at 510 eV (570 for vdW-DF2). The free adsorbate is in a box, at Γ with 0.01 eV of smearing. The DFT code's cutoffs are the middle of a smooth edge, and its single points have its search for lower electronic states. The slab's runs have no spin.", "slab": "The slab was cut from the bulk crystal, with 4 atomic layers. The lowest 2 are held at the bulk's places. Its cell has 64 Ru, and one adsorbate on one side, which is 0.99 per nm².", "search": "The learned potential PET-MAD with D3 and another learned potential proposed poses from 208 starts and 24 further moves. DFT took a few steps in 9 trials, and went on to relax 5. The search was for the whole molecule, and didn't look for its reactions, whose products may lie much lower. Starts were put in contact, so a barrier may lie between the gas and a structure here.", "known_errors": "Against 16 measured energies of NH₃ and small organic molecules on Cu, Ag, Au and Pt, r²SCAN+rVV10 failed our check. It missed them by 0.22 eV on average (31% of their mean), always binding too strongly, and changes between like cases by 0.22 eV (42%). The other methods' errors in the energies were 11% in rev-vdW-DF2, 34% in vdW-DF2 and 55% in RPBE (4 cases). Against the RPA on its own structures, on Cu, Ru, Mo and TiN, r²SCAN+rVV10 bound molecules more strongly by 0.42 eV on average (44%, in 38 cases), and atoms and radicals by 0.45 eV (12%, in 17). rev-vdW-DF2 did so by 21% and 13%. In 70 random cases, two searches that were at least as thorough as this one differed by over 0.05 eV in five (by up to 1.2 eV, or about 50%), and in a sixth only one of them found a minimum with the molecule whole. So a lower structure is missed in a few per cent or more. In 25 cases, 1.3 to 2 times the area moved the energy by 0.02 eV on average (1%), and 0.19 at most. On ten metallic faces two more held layers moved CO's and O's energies by 0.06 eV on average (2%), and by 0.13 at most.", "doubts": ["Some of these results are doubtful; see the notes after them."], "adsorption_energy_eV": {"r²SCAN+rVV10": -0.68, "rev-vdW-DF2": -0.52, "vdW-DF2": -0.17, "RPBE": -0.31}, "agreement": "The 4 functionals agree on the sign. They span 0.51 eV, or 75% of r²SCAN+rVV10's value.", "lower_product_from_another_start": {"about": "So in r²SCAN+rVV10 the whole adsorbate is at best metastable. The barrier to this wasn't calculated and may be high, and other products may lie lower.", "binding": "It is split into 2 × H (bonded to the surface's Ru). Within the adsorbate 1 H–H bond opened.", "energy_from_the_same_zero_eV": {"r²SCAN+rVV10": -1.41, "rev-vdW-DF2": -1.22, "vdW-DF2": -0.63, "RPBE": -0.96}}, "in_r²SCAN+rVV10": {"geometry": {"about": "A bond here is a distance within 0.4 Å of the sum of two covalent radii, or 0.3 Å with H.", "binding": "2 of its H are each bonded to 1 Ru of the surface.", "bonds_to_the_surface": {"adsorbate H to surface Ru": {"ang": [1.7, 1.7], "bond_index_ICOBI": [0.31, 0.31]}}, "height_of_its_lowest_H_over_the_outermost_Ru_ang": 1.72, "its_most_changed_bonds_free_and_adsorbed_ang": {"H–H": [[0.741, 0.943]]}, "largest_move_in_the_slab_but_for_H_ang": {"Ru": 0.09}, "shortest_distance_to_its_periodic_images_ang": 9.96}, "parts_of_the_energy_eV": {"straining_the_slab": 0.09, "straining_the_adsorbate": 0.5, "joining_the_two_in_those_shapes": -1.27}, "rVV10's_term_within_the_whole_eV": -0.08, "bader_charges_e": {"net_on_the_adsorbate's_atoms": -0.07, "at_its_closest_bonds_before_and_after": {"adsorbate H": [0.0, -0.04], "surface Ru": [-0.06, -0.01]}}, "dipole_of_the_free_adsorbate_debye": 0.0, "work_function_clean_and_covered_eV": [5.15, 4.96], "d_band_centre_of_the_clean_site_from_the_fermi_level_eV": {"Ru": -1.59}, "vibrations": {"about": "Harmonic and unscaled. The slab is fixed. Modes against the surface are rough, and those under 100 cm⁻¹ aren't listed.", "free_per_cm": [4434], "adsorbed_per_cm": [2188, 1839, 833, 338, 294, 136], "change_of_zero_point_energy_on_adsorption_eV": 0.07}, "structure": {"about": "In Å, from the slab's nearest atom, with z along the outward normal.", "cell_ang": [[10.788, 0.0, 0.0], [-5.394, 9.343, 0.0], [0.0, 0.0, 23.0]], "adsorbate": ["H 0.40 -0.21 1.64", "H -0.44 0.23 1.63"], "nearest_atoms_of_the_slab": ["Ru 0.00 0.00 0.00", "Ru -2.73 0.01 -0.10", "Ru -1.37 2.36 -0.10", "Ru 2.71 0.01 -0.10", "Ru 1.34 -2.35 -0.10", "Ru -1.37 -2.35 -0.10", "Ru 1.35 2.37 -0.10", "Ru -1.36 0.79 -2.16", "Ru 1.35 0.79 -2.15", "Ru -0.01 -1.56 -2.15"]}}, "as_the_other_functionals_relaxed_it": {"rev-vdW-DF2": {"lattice_longer_by_percent": 0.5, "bond_from_its_H_to_Ru_ang": 1.74}, "vdW-DF2": {"lattice_longer_by_percent": 3.6, "bond_from_its_H_to_Ru_ang": 1.86}, "RPBE": {"lattice_longer_by_percent": 1.4, "bond_from_its_H_to_Ru_ang": 1.73}}, "orbital_levels_from_the_vacuum_eV": {"about": "An empty level within 1.2 eV of the vacuum is left out.", "r²SCAN+rVV10": {"free_adsorbate": {"highest_filled": -10.78}}}, "notes_on_the_results": {"doubts": ["It counts as whole, but has 1 H–H bond stretched by over 18%, and so has gone part of the way to a reaction."]}, "runs_below": "They are those on the slab with its adsorbate, and any that ran out of memory. The references' had like inputs, and are left out with their warnings. The first steps were stopped after six on purpose, which the DFT code can call a failure.", "run_times": ["relaxations with a learned potential, and not DFT (66 atoms): 12 s on one shared H100.", "search for poses with the learned potential PET-MAD-S 1.6.0 and D3 (66 atoms): 540 s on 16 vCPUs (AMD EPYC).", "r²SCAN+rVV10 first steps from several poses in the DFT code, 3 runs (66 atoms): 248 to 622 s each on 8 vCPUs (AMD EPYC).", "r²SCAN+rVV10 relaxation, 3 runs (66 atoms): 115 to 446 s each on 8 vCPUs (AMD EPYC).", "r²SCAN+rVV10 forces at displaced structures, for vibrations, in the DFT code (66 atoms): 739 s on 8 vCPUs (AMD EPYC).", "r²SCAN+rVV10 single point, 2 runs (66 atoms): 316 to 627 s each on 8 vCPUs (AMD EPYC).", "rev-vdW-DF2 relaxation, 2 runs (66 atoms): 87 to 129 s each on 8 vCPUs (AMD EPYC).", "rev-vdW-DF2 single point, 2 runs (66 atoms): 78 to 86 s each on 8 vCPUs (AMD EPYC, Intel Xeon).", "vdW-DF2 relaxation, 2 runs (66 atoms): 122 to 172 s each on 8 vCPUs (AMD EPYC).", "vdW-DF2 single point, 2 runs (66 atoms): 107 to 113 s each on 8 vCPUs (AMD EPYC).", "RPBE relaxation, 2 runs (66 atoms): 63 to 96 s each on 8 vCPUs (AMD EPYC).", "RPBE single point, 2 runs (66 atoms): 91 to 109 s each on 8 vCPUs (AMD EPYC, Intel Xeon)."]}